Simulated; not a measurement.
{"formula": "Al4SnTe7", "space_group": "Pmn2_1", "property": "effective masses", "method": {"name": "r²SCAN+rVV10 without spin–orbit coupling or phonons, as the bare bands' conductivity masses, averaged over each edge's carriers at 300 K", "program": "The DFT code and BoltzTraP2 26.3.1", "known_error": "In our tests against HSE06 with spin–orbit coupling, r²SCAN's mean masses were 8% off for the electrons of 12 semiconductors and 13% off for the holes of nine, which were mostly too light."}, "notes": ["A carrier's mass is the harmonic mean over directions.", "The distance to the next band is the least at one k-point, among the states within 0.1 eV of the edge.", "Spin–orbit coupling on its heavy atoms can change the masses markedly.", "Coordinates of k are in the reciprocal axes of the conventional cell.", "The remaining notes are on the crystal's structure and ground state.", "The gap in r²SCAN+rVV10 is typically 20 to 30% too narrow, by our tests."], "structure": {"cell": {"a": 16.596, "b": 7.197, "c": 6.816}, "sites": [["Al", "4b", 0.1249, 0.161, 0], ["Al", "4b", 0.2472, 0.6788, 0.0067], ["Sn", "2a", 0, 0.4584, 0.5389], ["Te", "2a", 0, 0.3669, 0.1021], ["Te", "4b", 0.1174, 0.1564, 0.6099], ["Te", "4b", 0.1176, 0.8284, 0.1333], ["Te", "4b", 0.2396, 0.674, 0.6154]], "relaxed_in": "r²SCAN+rVV10", "starting_structure": "a calculated one from the Alexandria database"}, "values": {"electron_mass_mₑ": 0.91, "electron_masses_by_direction_mₑ": {"along c": 0.39, "along b": 2.7, "along a": 2.9}, "electron_density_of_states_mass_mₑ": 2.8, "effective_density_of_conduction_states_at_300_K_per_cm3": 1.2e+20, "conduction_bottom_at": "zone-boundary point k = (0, 0.5, 0.5)", "distance_to_the_next_conduction_band_eV": 0.0, "hole_mass_mₑ": 1.5, "hole_masses_by_direction_mₑ": {"along c": 1.1, "along a": 1.1, "along b": 13}, "hole_density_of_states_mass_mₑ": 2.8, "effective_density_of_valence_states_at_300_K_per_cm3": 1.1e+20, "valence_top_at": "near k = (0, 0.33, 0)", "distance_to_the_next_valence_band_eV": 0.0}, "ground_state": {"method": "r²SCAN+rVV10", "program": "dft", "energy_above_hull_meV_per_atom": 36, "magnetic_order": "none"}, "run_times": {"this_property": ["r²SCAN+rVV10 single point with band energies, 6 runs (24 atoms, 18 k-points): from 27 s (bands at 24 k-points) to 4.0 min (bands at 320 k-points) on 16 vCPUs (AMD EPYC), summing to 14 min.", "r²SCAN+rVV10 single point with band energies (24 atoms, 18 k-points, bands at 2 k-points): 30 s on 4 vCPUs (AMD EPYC).", "BoltzTraP2, band interpolation and Boltzmann transport (24 atoms, 8 bands, 629 irreducible k-points): 9 s on 4 vCPUs (AMD EPYC).", "Together these used 3.7 vCPU-hours."]}}